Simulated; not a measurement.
{"formula": "Ca11Sb10", "space_group": "I4/mmm", "property": "Mössbauer parameters", "of": {"nucleus": "121Sb"}, "method": {"name": "r²SCAN+rVV10", "program": "dft", "known_error": "In our tests its isomer shifts missed 16 measured ones by 0.5 mm/s on average, and its quadrupole couplings missed 83 measured ones of various elements, three of them Sb's, by 10% in the median."}, "notes": ["The parameters are for atoms at rest. Velocities are for the γ ray of 37.13 keV. The coupling is eQVzz, for the ground level's tabulated quadrupole moment Q of −543 mb (Stone, IAEA, INDC(NDS)-0833, 2021). A site's number counts its element's sites in the structure's order.", "The isomer shift is against InSb, from the density at the nucleus by a straight line that is fitted to the measured shifts of 16 sites. In our tests that line put InSb itself at +0.47 mm/s, and not at zero. How well it ranks similar crystals hasn't been tested.", "Spin–orbit coupling is left out, which can move the gradients at and beside Sb. In our tests it moved some heavy elements' by next to nothing, and Bi's in Bi₂Se₃ by over half.", "The remaining notes are on the crystal's structure and ground state.", "A real form can lie above another if it is made at high pressure or temperature. DFT can also misrank two forms, as r²SCAN puts rutile above anatase, and hcp Co above bcc."], "caution": "The crystal's structure or ground state is in some doubt; see the notes after the results.", "structure": {"cell": {"a": 11.94, "c": 17.297}, "sites": [["Ca", "4e", 0, 0, 0.3359], ["Ca", "8h", 0.1644, 0.1644, 0], ["Ca", "16n", 0, 0.2517, 0.189], ["Ca", "16n", 0, 0.3389, 0.3965], ["Sb", "4d", 0, 0.5, 0.25], ["Sb", "4e", 0, 0, 0.1282], ["Sb", "8h", 0.3752, 0.3752, 0], ["Sb", "8i", 0.3484, 0, 0], ["Sb", "16m", 0.2069, 0.2069, 0.3237]], "relaxed_in": "r²SCAN+rVV10", "starting_structure": "a calculated one from the Materials Project"}, "values": {"sites": {"Sb1": {"isomer_shift_mm_per_s": 1.75, "quadrupole_coupling_mm_per_s": -1.47, "Vzz_1e21_V_per_m2": 3.36, "asymmetry": 0, "Vzz_axis": "along c"}, "Sb2": {"isomer_shift_mm_per_s": 1.45, "quadrupole_coupling_mm_per_s": -2.42, "Vzz_1e21_V_per_m2": 5.52, "asymmetry": 0, "Vzz_axis": "along c"}, "Sb3": {"isomer_shift_mm_per_s": -1.83, "quadrupole_coupling_mm_per_s": 4.05, "Vzz_1e21_V_per_m2": -9.23, "asymmetry": 0.02, "Vzz_axis": "along c"}, "Sb4": {"isomer_shift_mm_per_s": 1.33, "quadrupole_coupling_mm_per_s": 4.3, "Vzz_1e21_V_per_m2": -9.8, "asymmetry": 0.64, "Vzz_axis": "at right angles to c"}, "Sb5": {"isomer_shift_mm_per_s": 0.14, "quadrupole_coupling_mm_per_s": -16.13, "Vzz_1e21_V_per_m2": 36.8, "asymmetry": 0.47, "Vzz_axis": "towards a neighbouring Sb"}}, "mean_isomer_shift_mm_per_s": 0.28}, "ground_state": {"method": "r²SCAN+rVV10", "program": "dft", "energy_above_hull_meV_per_atom": 11, "magnetic_order": "none"}, "notes_on_the_results": {"notes": ["By Löwdin's projections, Sb3's valence shell holds 1.72 s and 3.48 p electrons, of which the p orbital along the axis of Vzz holds 1.24 electrons, and the two across it 1.12 each on average; Sb4's valence shell holds 1.55 s and 4.20 p electrons, of which the p orbital along the axis of Vzz holds 1.41 electrons, and the two across it 1.40 each on average; Sb5's valence shell holds 1.64 s and 3.92 p electrons, of which the p orbital along the axis of Vzz holds 0.99 electrons, and the two across it 1.46 each on average. These counts move charge from anions to cations, so they compare only between sites with like neighbours, and to about 0.03 electron. In our tests such counts followed large changes of a gradient, but not always those of about 10%. In a few test crystals an s electron was worth about −19 mm/s of shift, and a p electron +1.", "The remaining notes are on the crystal's structure and ground state.", "The crystal lies 11 meV per atom above another structure of this formula, one built by analogy with a form of Ba₁₁Sb₁₀, in space group Immm.", "Spin–orbit coupling takes the ground state's density of states at the Fermi level from 0.25 to 0.19 per eV per atom."]}, "run_times": {"this_property": ["r²SCAN+rVV10 single point with electric field gradients, 2 runs (42 atoms): 34 s (75 k-points) and 46 s (5×5×5 k-mesh) on 16 vCPUs (AMD EPYC).", "r²SCAN+rVV10 single point (42 atoms, 75 k-points): 61 s on 16 vCPUs (AMD EPYC).", "Together these used 38 vCPU-minutes."]}}